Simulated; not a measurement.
{"property": "core-level binding energies and their shifts (XPS)", "surface": "bare monoclinic ZrO₂(-111)", "species": "TiCl4 (titanium tetrachloride), adsorbed whole. Its Ti is bonded to 1 O of the surface; 3 of its Cl are each bonded to 1 Zr of the surface.", "structure_from": "r²SCAN+rVV10 in our DFT code relaxed it, after a search with a learned potential. It's the lowest structure found in which the adsorbate stays whole, and its reactions, which may lead lower, weren't searched for. In that functional it lies at -3.05 eV from the clean slab and the free adsorbate.", "series": ["Core levels after adsorption of compounds of Ti on bare monoclinic ZrO₂(-111), changing the ligands", "Core levels after adsorption of the compounds MCl4 on bare monoclinic ZrO₂(-111), changing the central atom M", "Core levels after adsorption of TiCl4 on bare oxides, changing the oxide", "Core levels after adsorption of TiCl4 on monoclinic ZrO₂(-111), changing how the surface is ended"], "slab": "The slab was cut from the bulk crystal, with 3 trilayers, of which the lowest is held. Its back is bare and relaxed. Here its cell has 72 O, 36 Zr, Ti and 4 Cl in all, on 1.33 nm², which makes 0.75 of the added species per nm².", "definition": "A binding energy is the energy that takes one electron out of that atom's core shell, with the other electrons relaxed and the nuclei held, as in the main line of an X-ray photoelectron spectrum (XPS). It counts from the clean face's vacuum level, with the substrate's own lines held where they are on the clean face, as spectra are aligned in practice. A measured spectrum counts from the sample's Fermi level, and so lies several eV lower, so it's the distances between the lines here, the substrate's included, that compare with one. A shift is this line less the other, so that a positive one is a higher binding energy. Its initial-state part is the change in the depth of the shell's Kohn–Sham level without a hole, and its final-state part is the rest, which is negative where the hole is better screened. Satellites, multiplets and vibrations are left out.", "method": "Plane-wave PAW DFT in VASP 6.6.1, in r²SCAN, HSE06 and PBEsol, all on that one structure, with a cutoff of 450 eV, real-space projectors, Gaussian smearing of 0.05 eV, the Γ point, and the Coulomb kernel cut off across the vacuum. The PAW files are O, Zr_sv, Ti_sv and Cl_GW. Each energy is the difference of two self-consistent total energies, with and without the hole (ΔSCF). The hole is spherical and has no spin, and the rest of the core is frozen. The runs have no spin. The electron leaves the slab. Our own classical correction turns the thin slab, with a hole in every cell, into a thick solid with one hole. It treats the hole as a charge in a layered dielectric (after Komsa and Pasquarello, Phys. Rev. Lett. 110, 095505, 2013), whose permittivity is the slab's own answer to a field in r²SCAN. With a hole the bands' fillings are held, with few or no empty bands, so VASP's warnings of too few bands and of their order are expected. The energy is minimised until a step gains under 3 meV, or for at most 16 steps (twice, if those still gain over 30), in PBEsol from the ground state's orbitals, and then in each other functional from the last one's. That aims at the state which grows out of the ground state, though where the hole pulls an empty level down, electrons can drift into it. Charges are Bader's, from critic2, and count the hole's own. They're only a rough guide to a shift, since a hole makes its atom's basin swell, and the border between two atoms of one element moves easily. So a species' gain of Bader electrons overstates what the hole draws from the slab, most of all where its atom is bonded to the surface. A bond here is a distance within about 0.4 Å of the sum of two covalent radii.", "scale": "The calculation gives only differences, so each functional is made to match one measured line of each element, which no shift depends on: Ti 2p3/2 at 453.8 eV from the Fermi level in titanium (as given by the X-Ray Data Booklet), with HSE06 made to match r²SCAN on TiCl4 gas instead; Cl 2p3/2 at 207.39 eV in HCl gas (as given by Beach, 1985); Zr 3d5/2 at 178.8 eV from the Fermi level in zirconium (as given by the X-Ray Data Booklet), with HSE06 made to match r²SCAN on ZrCl4 gas instead; O 1s at 539.9 eV in H2O gas (as given by Ozaki et al., 2016). ", "known_errors": "Our lab check was on OH, water and small molecules on oxides, half of them on TiO₂. r²SCAN missed 14 measured shifts between two lines of one element in one sample by 0.30 eV on average, or 11% of their mean size (HSE06 by 0.31 eV and PBEsol by 0.29 eV), and by 1.1 at most, and had the right sign in 14 of the 14 of 0.2 eV or more. It missed 4 distances between lines of unlike elements by 0.34 eV on average, or 0.16% (HSE06 by 0.26 eV and PBEsol by 0.53 eV), and by 0.5 at most. That met our own marks. It had no case like this one, with such a species on this sort of substrate, so these values' errors may be larger. A transition metal's own line in a compound is less sure: r²SCAN missed 6 measured shifts of Ti, Cr, Fe and Co between gases by 0.45 eV on average, or 18% (HSE06 by 0.30 eV). The scale of Ti and Zr is set in a metallic crystal, and carries over to other materials less well. On such scales r²SCAN's binding energies of gases were off from measurements by -0.1 to +0.1 eV for Sn, -1.2 to -0.3 eV for Ti, -1.1 to -0.3 eV for Cr, +0.3 to +0.4 eV for Fe and +0.2 to +0.9 eV for Co (at most 0.3%), and no other element was tested. A distance between such a line and another element's has that error too, and shifts between like compounds should be surer. On the molecules by which we chose the PAW files, r²SCAN's shifts differed on average from those of all-electron PySCF, whose whole core relaxes, by 0.09 eV for Ti (3%; 3 molecules; 0.10 eV in the final-state part alone), 0.09 eV for Cl (3%; 7 molecules; 0.03 eV in the final-state part alone), 0.05 eV for Zr (2%; 4 molecules; 0.05 eV in the final-state part alone) and 0.03 eV for O (2%; 8 molecules; 0.05 eV in the final-state part alone). In tests on a few insulators and semiconductors, a line moved by 0.03 eV on average and 0.16 at most with the holes twice as far apart, at the same coverage (21 holes, in PBEsol); by 0.03 eV on average and 0.10 at most with a thicker slab (9 holes, in PBEsol); by 0.01 eV on average and 0.08 at most with a finer k-mesh (15 holes, in PBEsol); by 0.03 eV on average and 0.13 at most with a cutoff of 600 eV and exact projectors (9 holes, in r²SCAN). Between our thin slabs of one compound, the distance of the substrate's own lines from each other varies by up to about 0.4 eV (0.7 in SrTiO₃). No shift of a surface species from a free molecule was checked against measurements, and such a one also has the error of the face's vacuum level. The lines are for this coverage, and include the field of the species in the other cells. In three PBEsol tests outside metals, a quarter of the coverage moved a line by 0.14 to 0.37 eV, or 14 to 27% of the species' change to the vacuum level. A line also depends on its structure: bonds 0.02 Å shorter moved one molecule's Hf 4f by 0.22 eV.", "substrate": {"about": "Its own lines are of a hole on one atom near the clean slab's middle, which is only 4 Å under its outermost atoms, moved by their initial-state shifts to the mean of that element's atoms there.", "binding_energy_eV": {"Zr 3d5/2": {"r²SCAN": 186.73, "HSE06": 186.76, "PBEsol": 186.43}, "O 1s": {"r²SCAN": 535.15, "HSE06": 535.18, "PBEsol": 535.34}}, "standard_deviation_of_those_atoms'_levels_in_r²SCAN_eV": {"Zr": 0.09, "O": 0.29}, "electronic_permittivity_in_the_slab's_middle_in_r²SCAN": 4.9, "change_of_the_vacuum_level_from_the_clean_face's_in_r²SCAN_eV": 0.52}, "lines": [{"line": "Ti 2p3/2", "atom": "Ti1", "which_is": "Ti in TiCl4, bonded to 4 Cl, and to O of the surface", "atoms_like_it_with_itself": 1, "bond_lengths_ang": {"Cl": [2.19, 2.31, 2.38, 2.54], "surface O": [1.74]}, "height_over_the_clean_face's_outermost_heavy_atom_ang": 1.6, "doubt": "Its energy was slow to settle, probably as electrons drifted into a level that the hole pulls down. So every functional's value may include some or all of that transfer, and a measured line may be split, or lie higher. ", "binding_energy_eV": {"r²SCAN": 463.2, "HSE06": 463.4, "PBEsol": 462.8}, "shifts": [{"from": "free TiCl4's Ti bonded to 4 Cl", "eV": {"r²SCAN": -1.76, "HSE06": -1.56, "PBEsol": -1.75}, "initial-state_part_in_r²SCAN_eV": -0.26, "final-state_part_in_r²SCAN_eV": -1.5}], "in_r²SCAN": {"bader_charge_without_and_with_the_hole_e": [2.1, 1.83], "species'_gain_of_bader_electrons_with_the_hole": 0.53, "correction_for_the_hole's_images_already_included_eV": 2.49}}, {"line": "Cl 2p3/2", "atom": "Cl2", "which_is": "Cl in TiCl4, bonded to Ti, and to Zr of the surface", "atoms_like_it_with_itself": 3, "bond_lengths_ang": {"Ti": [2.38], "surface Zr": [2.77]}, "height_over_the_clean_face's_outermost_heavy_atom_ang": 1.8, "binding_energy_eV": {"r²SCAN": 204.03, "HSE06": 204.11, "PBEsol": 204.05}, "shifts": [{"from": "free TiCl4's Cl bonded to Ti", "eV": {"r²SCAN": -2.0, "HSE06": -1.95, "PBEsol": -1.98}, "initial-state_part_in_r²SCAN_eV": -0.79, "final-state_part_in_r²SCAN_eV": -1.21}], "in_r²SCAN": {"bader_charge_without_and_with_the_hole_e": [-0.62, 0.04], "species'_gain_of_bader_electrons_with_the_hole": 0.2, "range_of_the_like_atoms'_initial-state_shifts_from_this_one_eV": [-0.14, 0.12], "correction_for_the_hole's_images_already_included_eV": 2.57}}, {"line": "Cl 2p3/2", "atom": "Cl3", "which_is": "Cl in TiCl4, bonded to Ti", "atoms_like_it_with_itself": 1, "bond_lengths_ang": {"Ti": [2.19]}, "height_over_the_clean_face's_outermost_heavy_atom_ang": 3.3, "binding_energy_eV": {"r²SCAN": 204.16, "HSE06": 204.25, "PBEsol": 204.17}, "shifts": [{"from": "free TiCl4's Cl bonded to Ti", "eV": {"r²SCAN": -1.86, "HSE06": -1.82, "PBEsol": -1.86}, "initial-state_part_in_r²SCAN_eV": -0.7, "final-state_part_in_r²SCAN_eV": -1.16}], "in_r²SCAN": {"bader_charge_without_and_with_the_hole_e": [-0.51, 0.12], "species'_gain_of_bader_electrons_with_the_hole": 0.25, "correction_for_the_hole's_images_already_included_eV": 2.73}}, {"line": "Zr 3d5/2", "atom": "Zr4", "which_is": "surface Zr bonded to 6 O, and to Cl of the species", "atoms_like_it_with_itself": 3, "bond_lengths_ang": {"O": [2.03, 2.14, 2.15, 2.16, 2.19, 2.2], "species Cl": [2.79]}, "height_over_the_clean_face's_outermost_heavy_atom_ang": -1.3, "binding_energy_eV": {"r²SCAN": 186.81, "HSE06": 186.86, "PBEsol": 186.48}, "shifts": [{"from": "the substrate's own line", "eV": {"r²SCAN": 0.08, "HSE06": 0.09, "PBEsol": 0.06}, "initial-state_part_in_r²SCAN_eV": 0.08, "final-state_part_in_r²SCAN_eV": 0.0}], "in_r²SCAN": {"bader_charge_without_and_with_the_hole_e": [2.63, 2.66], "range_of_the_like_atoms'_initial-state_shifts_from_this_one_eV": [-0.04, 0.21], "correction_for_the_hole's_images_already_included_eV": 2.23}}, {"line": "O 1s", "atom": "O5", "which_is": "surface O bonded to 2 Zr, and to Ti of the species", "atoms_like_it_with_itself": 1, "bond_lengths_ang": {"Zr": [2.15, 2.34], "species Ti": [1.74]}, "height_over_the_clean_face's_outermost_heavy_atom_ang": 0.1, "binding_energy_eV": {"r²SCAN": 536.03, "HSE06": 536.08, "PBEsol": 536.13}, "shifts": [{"from": "the substrate's own line", "eV": {"r²SCAN": 0.88, "HSE06": 0.9, "PBEsol": 0.79}, "initial-state_part_in_r²SCAN_eV": 0.85, "final-state_part_in_r²SCAN_eV": 0.03}], "in_r²SCAN": {"bader_charge_without_and_with_the_hole_e": [-1.15, -0.74], "correction_for_the_hole's_images_already_included_eV": 2.46}}], "agreement_of_the_functionals": {"shifts_whose_sign_they_agree_on": 4, "shifts_whose_sign_they_disagree_on": 0, "other_shifts_within_0.1_eV_of_zero_in_one_or_more": 1, "their_mean_span": "0.09 eV, or 7% of the shifts' mean size"}, "clean_face's_top_atoms'_binding_energies_in_r²SCAN_eV": ["O bonded to 2 Zr, 0.0 Å deep: 534.21", "Zr bonded to 6 O, 1.4 Å deep: 186.75", "O bonded to 3 Zr, 0.4 Å deep: 534.88", "Zr bonded to 7 O, 1.4 Å deep: 186.50", "O bonded to 4 Zr, 2.1 Å deep: 535.05", "O bonded to 3 Zr, 0.9 Å deep: 534.73", "O bonded to 3 Zr, 2.5 Å deep: 534.99"], "structure": {"about": "In Å, with z along the outward normal. The atoms with lines are numbered, and the rest of the species and the slab's nearest atoms follow.", "cell_ang": [[11.97, 0.0, 0.0], [-4.981, 11.115, 0.0], [0.0, 0.0, 23.0]], "atoms": ["Ti1 0.00 0.00 0.00", "Cl2 -1.67 1.67 0.26", "Cl3 1.22 0.60 1.72", "Zr4 1.28 -3.24 -2.92", "O5 0.41 0.83 -1.48", "Cl -1.55 -1.72 0.07", "Cl 1.63 -1.89 -0.50", "O -0.63 -3.78 -2.49", "O 1.69 -5.26 -3.51", "O 2.53 -1.70 -3.73", "Zr 1.48 0.11 -3.20", "O 3.27 -3.74 -2.21", "O 0.08 -1.41 -3.04", "O 0.90 -3.36 -5.08", "Zr -1.38 1.98 -2.47", "O -0.29 1.21 -4.01", "Zr -1.90 -2.03 -2.71", "O 0.05 3.53 -2.41", "O 3.27 0.15 -2.11", "O -2.44 0.06 -2.25", "O 2.38 2.11 -3.56", "O -3.10 -3.63 -2.06", "O 2.56 -7.27 -2.07", "Zr 4.41 -1.80 -2.43", "Zr 2.03 -5.20 -5.61", "Zr 2.21 -1.78 -5.89", "Zr 3.77 -5.73 -2.73", "O 3.34 -3.62 -5.79"]}, "run_times": ["the ground state of a slab in VASP, in PBEsol and then r²SCAN and then HSE06, with its answer to a field (113 atoms): 3,724 s on 16 vCPUs (AMD EPYC).", "a core hole of a slab in VASP, in PBEsol and then r²SCAN and then HSE06, 5 runs (113 atoms): 1,941 to 3,322 s each on 16 vCPUs (AMD EPYC)."]}